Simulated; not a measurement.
{"formula": "W6Ni6C", "space_group": "Fd-3m", "property": "Bader charges", "method": {"name": "r²SCAN, with Bader's analysis of the density", "program": "our DFT code", "known_error": "In our tests on over 100 crystals, our DFT code's and VASP's mean charges of an element differed by 0.01 e in the median, and by about 0.3 e at most, in perchlorates, where our DFT code's match a calculation with all the electrons."}, "notes": ["Sites are numbered by element in the order of the structure's list, and are given only where an element's atoms differ by 0.05 e or more.", "A Bader charge is not an oxidation state: in a salt it's usually smaller, and in an alloy it also counts how the atoms share the space.", "Our own script averages the atoms' charges, and gives any maximum of the density on a bond between two like atoms of a non-metal or metalloid to those atoms.", "Electrons between the atoms, as in an electride, count as an atom's unless the density has a maximum there.", "The values leave out spin–orbit coupling."], "values": {"mean_charges_e": {"W": 0.66, "Ni": -0.37, "C": -1.74}, "charges_of_unlike_sites_e": {"Ni1": -0.34, "Ni2": -0.39}, "mean_basin_volumes_Å3": {"W": 14.3, "Ni": 10.6, "C": 9.8}}, "structure": {"origin_choice": 2, "cell": {"a": 10.839}, "sites": [["W", "48f", 0.4246, 0.125, 0.125], ["Ni", "16c", 0, 0, 0], ["Ni", "32e", 0.2085, 0.2085, 0.2085], ["C", "8b", 0.375, 0.375, 0.375]], "relaxed_in": "r²SCAN", "starting_structure": "a calculated one from the Materials Project"}, "ground_state": {"method": "r²SCAN", "program": "our DFT code", "energy_above_hull_meV_per_atom": 3, "magnetic_order": "none"}, "run_times": {"this_property": ["Our DFT code, r²SCAN single point with Bader charges (26 atoms, 7×7×7 k-mesh): 26 s on 16 vCPUs (AMD EPYC)."]}}